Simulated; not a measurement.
{"formula": "Ce3MgAlS7", "space_group": "P6_3", "property": "band gap and magnetic moments under pressure", "method": {"name": "r²SCAN, from cells of slightly less and more volume with the shape and atoms relaxed, at 0 K", "program": "dft", "known_error": "In our tests of r²SCAN on nine mostly stiff crystals without moments, the gap's dE/d ln V was on average 1.0 eV from the measured one and its dE/dP 7 meV per GPa, though a soft crystal's error per GPa can be many times that, and those tests say nothing of a magnet's slopes."}, "notes": ["The remaining notes are on the crystal's structure and ground state.", "r²SCAN leaves the 4f electron of trivalent Ce at the Fermi level, which can make an insulator a metal. A partly filled 4f shell has several states in r²SCAN, and a calculation can end in one that is up to 0.1 eV per atom above the lowest.", "r²SCAN can choose the wrong magnetic order, or give one to a crystal that really has none."], "caution": "Some of these results are doubtful; see the notes after them.", "structure": {"cell": {"a": 10.133, "c": 6.116}, "sites": [["Ce", "6c", 0.1421, 0.3767, 0], ["Mg", "2a", 0, 0, 0.2965], ["Al", "2b", "1/3", "2/3", 0.42], ["S", "2b", "1/3", "2/3", 0.7839], ["S", "6c", 0.0918, 0.2361, 0.5537], ["S", "6c", 0.1008, 0.5809, 0.2723]], "relaxed_in": "r²SCAN", "starting_structure": "a calculated one from the Materials Project"}, "values": {"gap_slope_with_pressure_meV_per_GPa": null, "gap_slope_with_log_volume_eV": null, "least_direct_gap_slope_with_log_volume_eV": null, "log_moment_slope_with_log_volume": 0.12, "hydrostatic_bulk_modulus_GPa": 56.4}, "ground_state": {"method": "r²SCAN", "program": "dft", "energy_above_hull_meV_per_atom": 0, "band_gap_eV": 0.9, "magnetic_order": "ferromagnetic", "kind_of_order_is_decided_in_this_method": false}, "notes_on_the_results": {"notes": ["With 2% less and more volume (steps of 0.02 in ln V), and the shape and atoms relaxed, in the same magnetic order, the pressure changes by +1.20 and −1.05 GPa, which is a bulk modulus of 56.4 GPa. Each 1% of volume changes a by 0.24% and c by 0.52%.", "The r²SCAN gap changes by −21 meV when squeezed and by −4 meV when stretched. Those make no single slope. The squeezed side alone gives a dE/d ln V of 1.03 eV and the stretched side −0.21, and neither counts as a result.", "The least direct gap changes by −28 meV when squeezed and by +11 meV when stretched. Those make no single slope. The squeezed side alone gives a dE/d ln V of 1.42 eV and the stretched side 0.56, and neither counts as a result.", "The integral of the spin density's size, which is 0.28 μB per atom, changes by −0.19% when squeezed and by +0.28% when stretched, so d ln m/d ln V is 0.12. The net moment doesn't change.", "The remaining notes are on the crystal's structure and ground state.", "The magnetic order is undecided, since the runs disagree on how the lowest states rank.", "Beside the open 4f shell of trivalent Ce, the gap in r²SCAN usually opens at the 4f levels, and one of this size was typically a third of HSE06's in our tests."]}, "run_times": {"this_property": ["r²SCAN relaxation in a fixed cell, with its SCF unconverged, 5 runs (24 atoms, 96 k-points, spin-polarised): 3.9 to 6.3 min each on 16 vCPUs (AMD EPYC), summing to 23 min.", "r²SCAN relaxation in a fixed cell, 5 runs (24 atoms, 96 k-points, spin-polarised): from 23 min to 32 min (both of those: 4 steps) on 16 vCPUs (AMD EPYC), summing to 2.4 h.", "r²SCAN single point with band energies, with its SCF unconverged (24 atoms, 96 k-points, bands at 34 k-points, spin-polarised): 11 min on 16 vCPUs (AMD EPYC).", "r²SCAN single point with band energies, 3 runs (24 atoms, 96 k-points, spin-polarised): from 11 min (bands at 33 k-points) to 15 min (bands at 34 k-points) on 16 vCPUs (AMD EPYC), summing to 39 min.", "Together these used 57 vCPU-hours."]}}